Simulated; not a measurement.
{"formula": "Bi2GeO5", "space_group": "Pnma", "property": "effective masses", "method": {"name": "r²SCAN without spin–orbit coupling or phonons, as the bare bands' conductivity masses, averaged over each edge's carriers at 300 K", "program": "The DFT code and BoltzTraP2 26.3.1", "known_error": "Without spin–orbit coupling, masses in compounds of Tl, Pb, Bi, Po or At can be far off, and in our tests on two lead chalcogenides were about four times the measured ones or more."}, "notes": ["A carrier's mass is the harmonic mean over directions.", "The distance to the next band is the least at one k-point, among the states within 0.1 eV of the edge.", "Spin–orbit coupling on its heavy atoms can change the masses markedly.", "Values are capped at 50 mₑ. A heavier mass is only rough, and the interpolation's noise can make it far too light.", "Coordinates of k are in the reciprocal axes of the conventional cell.", "The remaining notes are on the crystal's structure and ground state.", "A real form can lie above another if it is made at high pressure or temperature. DFT can also misrank two forms, as r²SCAN puts rutile above anatase, and hcp Co above bcc.", "With spin–orbit coupling a gap in r²SCAN is usually too narrow, so it needn't be nearer the real one than the gap without."], "caution": "The crystal's structure or ground state is in some doubt; see the notes after the results.", "values": {"electron_mass_mₑ": 0.69, "electron_masses_by_direction_mₑ": {"along b": 0.4, "along a": 0.84, "along c": 1.5}, "electron_density_of_states_mass_mₑ": 0.76, "effective_density_of_conduction_states_at_300_K_per_cm3": 1.6e+19, "conduction_bottom_at": "Γ", "distance_to_the_next_conduction_band_eV": 0.01, "hole_mass_mₑ": 1.4, "hole_masses_by_direction_mₑ": {"along b": 0.57, "along a": 2.3, "along c": "over 50"}, "hole_density_of_states_mass_mₑ": 3.7, "effective_density_of_valence_states_at_300_K_per_cm3": 1.8e+20, "valence_top_at": "zone-boundary point k = (0, 0.5, 0)", "distance_to_the_next_valence_band_eV": 0.0}, "structure": {"cell": {"a": 11.172, "b": 3.924, "c": 10.954}, "sites": [["Bi", "4c", 0.0678, 0.25, 0.2123], ["Bi", "4c", 0.1425, 0.25, 0.5448], ["Ge", "4c", 0.2124, 0.25, 0.8569], ["O", "4c", 0.0091, 0.25, 0.3963], ["O", "4c", 0.0636, 0.25, 0.8098], ["O", "4c", 0.2549, 0.25, 0.0148], ["O", "4c", 0.2611, 0.25, 0.369], ["O", "4c", 0.3199, 0.25, 0.7363]], "relaxed_in": "r²SCAN", "starting_structure": "a calculated one from the Materials Project"}, "ground_state": {"method": "r²SCAN", "program": "dft", "energy_above_hull_meV_per_atom": 52, "magnetic_order": "none"}, "notes_on_the_results": {"notes": ["Holes, whose edge lies at the zone-boundary point k = (0, 0.5, 0): 0.57 mₑ along b, 2.27 along a and 62 along c, with a harmonic mean of 1.37. Their density-of-states mass, with all bands and valleys, is 3.69 mₑ. Two bands meet at the edge, to within 5 meV.", "The remaining notes are on the crystal's structure and ground state.", "Another structure of this formula, one from the Materials Project in space group Cmc2_1, lies 44 meV per atom below the crystal.", "The ground state's band edges weren't searched for again with spin–orbit coupling, so its gap with that may be too wide.", "Without spin–orbit coupling, a wide gap in r²SCAN of an oxide of Bi is typically within about 10% of the measured edge of absorption."]}, "run_times": {"this_property": ["r²SCAN single point with band energies, 6 runs (32 atoms, 20 k-points): from 13 s (bands at 28 k-points) to 63 s (bands at 320 k-points) on 16 vCPUs (AMD EPYC), summing to 4.5 min.", "r²SCAN single point with band energies (32 atoms, 20 k-points, bands at 1 k-point): 17 s on 4 vCPUs (AMD EPYC).", "BoltzTraP2, band interpolation and Boltzmann transport (32 atoms, 10 bands, 628 irreducible k-points): 11 s on 4 vCPUs (AMD EPYC).", "Together these used 75 vCPU-minutes."]}}